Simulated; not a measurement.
{"material": "amorphous Nb₀.₇La₀.₃O₂.₂ on 4H-SiC", "family": "amorphous insulators on GaN and silicon carbide", "design": {"channel": "4H-SiC", "host": "Nb", "guest": "La", "share": 0.3, "nitrogen": 0}, "what": "one periodic stack of amorphous Nb₀.₇La₀.₃O₂.₂ and 4H-SiC(0001), with two interfaces", "formula": "La9Nb21C120H24O78Si120", "method": "Quenched from the melt with the learned potential PET-MAD, and partly relaxed in r²SCAN with the channel's inner planes held. The barriers use this stack's line-up, HSE06 edges for the channel, and dielectric-dependent PBE0 edges for the vibrating glass. The channel is two mirrored halves, whose backs are capped with hydrogen and face each other across a gap.", "check_against_measurements": {"summary": "Barriers for holes were compared with 18 photoemission values from three groups, mostly of simple oxides on GaN. A change of insulator within one group's values was 0.63 eV off, against 1.03 eV for predicting no change, but among the metal oxides alone it was hardly better than predicting no change. Barriers for electrons failed the same check (1.6 eV off, no better than no change), and oxynitrides, the interface's own dipole and the other properties are unchecked.", "properties": {"barrier for holes": {"bar": "missed, with an error in a change of 0.63 eV, where 0.5 was allowed and predicting no change gives 1.03", "least_change_taken_as_resolved": "0.65 eV"}}, "failed": {"barrier for electrons": "an error in a change of 1.63 eV, against a bar of 0.50 and 1.60 for predicting no change"}}, "known_limit": "Against 12 measured cases on GaN and SiC, ten of this method's conduction edges were within about 0.8 eV, as often high as low. MgO's was about 3 eV too low, and that of an oxide of Al and Ti 1.5 eV too high. So a change in the barrier for electrons between insulators was no better than predicting none.", "caveats": ["By our own rule, a cell is partly crystallised if its cations' strongest Bragg peak is over half a perfect crystal's. Glassy ones have 0.15 to 0.4 of it, and some lie between.", "The hybrid's gaps of these glasses can miss those of real films by about 2 eV either way. Silica's is 9.9 eV against a measured 8.9 (Afanas'ev and Stesmans, 2000), and MgO's barriers on GaN are 2.3 eV for holes and 0.1 for electrons, against a measured 1.2 and 2.8 (Supardan and colleagues, 2019)."], "quench_ps": 13.8, "partly_crystallised": false, "strongest_bragg_peak_of_the_cations": 0.24, "barriers_ev": {"electrons": -0.336, "holes": 2.602}, "r2scan_gap_at_one_k_point_ev": 1.457, "largest_force_left_ev_angstrom": 0.485, "structure_from_learned_potential": {"lattice_angstrom": [[9.228, 5.328, 0.0], [-9.228, 5.328, 0.0], [0.0, 0.0, 46.976]], "sites_fractional": [["Si", 0.0018, 0.503, 0.5854], ["Si", 0.1665, 0.8336, 0.5845], ["Si", 0.9989, 0.9992, 0.5832], ["Si", 0.1648, 0.3298, 0.5842], ["Si", 0.3324, 0.6656, 0.5858], ["Si", 0.3284, 0.1647, 0.5838], ["Si", 0.5, 0.5024, 0.5845], ["Si", 0.6658, 0.8342, 0.583], ["Si", 0.4996, 0.0043, 0.5844], ["Si", 0.6672, 0.3363, 0.5755], ["Si", 0.833, 0.6733, 0.5843], ["Si", 0.8337, 0.1684, 0.5838], ["C", 0.1675, 0.6671, 0.5707], ["C", 0.3339, 0.0016, 0.5707], ["C", 0.1648, 0.1651, 0.5696], ["C", 0.3318, 0.4987, 0.5708], ["C", 0.4989, 0.836, 0.5714], ["C", 0.4976, 0.3329, 0.5706], ["C", 0.6654, 0.6676, 0.5699], ["C", 0.8329, 0.0016, 0.5702], ["C", 0.6672, 0.168, 0.5696], ["C", 0.8343, 0.5043, 0.5706], ["C", 0.0003, 0.8346, 0.5698], ["C", 0.9996, 0.3347, 0.5712], ["Si", 0.1672, 0.6665, 0.5306], ["Si", 0.3328, 0.9995, 0.5303], ["Si", 0.166, 0.1659, 0.5298], ["Si", 0.3327, 0.5001, 0.5305], ["Si", 0.499, 0.8333, 0.5305], ["Si", 0.4986, 0.3332, 0.5293], ["Si", 0.6664, 0.6673, 0.53], ["Si", 0.8336, 0.0002, 0.5299], ["Si", 0.6667, 0.166, 0.529], ["Si", 0.8346, 0.5018, 0.5295], ["Si", 0.0001, 0.8338, 0.53], ["Si", 0.0007, 0.3339, 0.5305], ["C", 0.1667, 0.5, 0.5165], ["C", 0.3333, 0.8333, 0.5165], ["C", 0.1667, 1.0, 0.5165], ["C", 0.3333, 0.3333, 0.5165], ["C", 0.5, 0.6667, 0.5165], ["C", 0.5, 0.1667, 0.5165], ["C", 0.6667, 0.5, 0.5165], ["C", 0.8333, 0.8333, 0.5165], ["C", 0.6667, 1.0, 0.5165], ["C", 0.8333, 0.3333, 0.5165], ["C", 0.0, 0.6667, 0.5165], ["C", 0.0, 0.1667, 0.5165], ["Si", 0.1667, 0.5, 0.4762], ["Si", 0.3333, 0.8333, 0.4762], ["Si", 0.1667, 1.0, 0.4762], ["Si", 0.3333, 0.3333, 0.4762], ["Si", 0.5, 0.6667, 0.4762], ["Si", 0.5, 0.1667, 0.4762], ["Si", 0.6667, 0.5, 0.4762], ["Si", 0.8333, 0.8333, 0.4762], ["Si", 0.6667, 1.0, 0.4762], ["Si", 0.8333, 0.3333, 0.4762], ["Si", 0.0, 0.6667, 0.4762], ["Si", 0.0, 0.1667, 0.4762], ["C", 0.1667, 0.6667, 0.4627], ["C", 0.3333, 0.0, 0.4627], ["C", 0.1667, 0.1667, 0.4627], ["C", 0.3333, 0.5, 0.4627], ["C", 0.5, 0.8333, 0.4627], ["C", 0.5, 0.3333, 0.4627], ["C", 0.6667, 0.6667, 0.4627], ["C", 0.8333, 0.0, 0.4627], ["C", 0.6667, 0.1667, 0.4627], ["C", 0.8333, 0.5, 0.4627], ["C", 0.0, 0.8333, 0.4627], ["C", 0.0, 0.3333, 0.4627], ["Si", 0.1667, 0.6667, 0.4226], ["Si", 0.3333, 0.0, 0.4226], ["Si", 0.1667, 0.1667, 0.4226], ["Si", 0.3333, 0.5, 0.4226], ["Si", 0.5, 0.8333, 0.4226], ["Si", 0.5, 0.3333, 0.4226], ["Si", 0.6667, 0.6667, 0.4226], ["Si", 0.8333, 0.0, 0.4226], ["Si", 0.6667, 0.1667, 0.4226], ["Si", 0.8333, 0.5, 0.4226], ["Si", 0.0, 0.8333, 0.4226], ["Si", 0.0, 0.3333, 0.4226], ["C", 1.0, 0.5, 0.4093], ["C", 0.1667, 0.8333, 0.4093], ["C", 0.0, 0.0, 0.4093], ["C", 0.1667, 0.3333, 0.4093], ["C", 0.3333, 0.6667, 0.4093], ["C", 0.3333, 0.1667, 0.4093], ["C", 0.5, 0.5, 0.4093], ["C", 0.6667, 0.8333, 0.4093], ["C", 0.5, 1.0, 0.4093], ["C", 0.6667, 0.3333, 0.4093], ["C", 0.8333, 0.6667, 0.4093], ["C", 0.8333, 0.1667, 0.4093], ["Si", 1.0, 0.5, 0.369], ["Si", 0.1667, 0.8333, 0.369], ["Si", 0.0, 0.0, 0.369], ["Si", 0.1667, 0.3333, 0.369], ["Si", 0.3333, 0.6667, 0.369], ["Si", 0.3333, 0.1667, 0.369], ["Si", 0.5, 0.5, 0.369], ["Si", 0.6667, 0.8333, 0.369], ["Si", 0.5, 1.0, 0.369], ["Si", 0.6667, 0.3333, 0.369], ["Si", 0.8333, 0.6667, 0.369], ["Si", 0.8333, 0.1667, 0.369], ["C", 0.1667, 0.6667, 0.3555], ["C", 0.3333, 0.0, 0.3555], ["C", 0.1667, 0.1667, 0.3555], ["C", 0.3333, 0.5, 0.3555], ["C", 0.5, 0.8333, 0.3555], ["C", 0.5, 0.3333, 0.3555], ["C", 0.6667, 0.6667, 0.3555], ["C", 0.8333, 0.0, 0.3555], ["C", 0.6667, 0.1667, 0.3555], ["C", 0.8333, 0.5, 0.3555], ["C", 0.0, 0.8333, 0.3555], ["C", 0.0, 0.3333, 0.3555], ["H", 0.1667, 0.6667, 0.3328], ["H", 0.3333, 0.0, 0.3328], ["H", 0.1667, 0.1667, 0.3328], ["H", 0.3333, 0.5, 0.3328], ["H", 0.5, 0.8333, 0.3328], ["H", 0.5, 0.3333, 0.3328], ["H", 0.6667, 0.6667, 0.3328], ["H", 0.8333, 0.0, 0.3328], ["H", 0.6667, 0.1667, 0.3328], ["H", 0.8333, 0.5, 0.3328], ["H", 0.0, 0.8333, 0.3328], ["H", 0.0, 0.3333, 0.3328], ["Si", 0.9998, 0.5013, 0.0003], ["Si", 0.1674, 0.8369, 0.9991], ["Si", 0.0017, 0.008, 0.9979], ["Si", 0.1689, 0.338, 0.0009], ["Si", 0.3326, 0.6678, 0.9991], ["Si", 0.3373, 0.1719, 0.0013], ["Si", 0.504, 0.5038, 0.9994], ["Si", 0.6689, 0.8373, 0.9986], ["Si", 0.4974, 0.9987, 0.9995], ["Si", 0.6654, 0.3389, 0.9987], ["Si", 0.8381, 0.6728, 0.0], ["Si", 0.8337, 0.1706, 0.9996], ["C", 0.1668, 0.6692, 0.0129], ["C", 0.3332, 0.0007, 0.0134], ["C", 0.1678, 0.1708, 0.0132], ["C", 0.3368, 0.5043, 0.0128], ["C", 0.4995, 0.8334, 0.0127], ["C", 0.5028, 0.3389, 0.0141], ["C", 0.6698, 0.6705, 0.0127], ["C", 0.8345, 0.0037, 0.0131], ["C", 0.664, 0.1692, 0.0119], ["C", 0.8345, 0.5028, 0.0129], ["C", 0.0032, 0.8402, 0.0125], ["C", 0.0012, 0.3366, 0.0137], ["Si", 0.1668, 0.6673, 0.0533], ["Si", 0.3332, 0.9996, 0.0535], ["Si", 0.1662, 0.167, 0.0534], ["Si", 0.3343, 0.501, 0.0533], ["Si", 0.4999, 0.8332, 0.0531], ["Si", 0.5009, 0.3346, 0.0537], ["Si", 0.6673, 0.6674, 0.0531], ["Si", 0.8337, 0.0004, 0.053], ["Si", 0.6657, 0.1669, 0.0529], ["Si", 0.8333, 0.5003, 0.0533], ["Si", 0.0007, 0.835, 0.0531], ["Si", 0.0001, 0.3337, 0.0537], ["C", 0.1667, 0.5, 0.0669], ["C", 0.3333, 0.8333, 0.0669], ["C", 0.1667, 1.0, 0.0669], ["C", 0.3333, 0.3333, 0.0669], ["C", 0.5, 0.6667, 0.0669], ["C", 0.5, 0.1667, 0.0669], ["C", 0.6667, 0.5, 0.0669], ["C", 0.8333, 0.8333, 0.0669], ["C", 0.6667, 1.0, 0.0669], ["C", 0.8333, 0.3333, 0.0669], ["C", 0.0, 0.6667, 0.0669], ["C", 0.0, 0.1667, 0.0669], ["Si", 0.1667, 0.5, 0.1072], ["Si", 0.3333, 0.8333, 0.1072], ["Si", 0.1667, 1.0, 0.1072], ["Si", 0.3333, 0.3333, 0.1072], ["Si", 0.5, 0.6667, 0.1072], ["Si", 0.5, 0.1667, 0.1072], ["Si", 0.6667, 0.5, 0.1072], ["Si", 0.8333, 0.8333, 0.1072], ["Si", 0.6667, 1.0, 0.1072], ["Si", 0.8333, 0.3333, 0.1072], ["Si", 0.0, 0.6667, 0.1072], ["Si", 0.0, 0.1667, 0.1072], ["C", 0.1667, 0.6667, 0.1206], ["C", 0.3333, 0.0, 0.1206], ["C", 0.1667, 0.1667, 0.1206], ["C", 0.3333, 0.5, 0.1206], ["C", 0.5, 0.8333, 0.1206], ["C", 0.5, 0.3333, 0.1206], ["C", 0.6667, 0.6667, 0.1206], ["C", 0.8333, 0.0, 0.1206], ["C", 0.6667, 0.1667, 0.1206], ["C", 0.8333, 0.5, 0.1206], ["C", 0.0, 0.8333, 0.1206], ["C", 0.0, 0.3333, 0.1206], ["Si", 0.1667, 0.6667, 0.1608], ["Si", 0.3333, 0.0, 0.1608], ["Si", 0.1667, 0.1667, 0.1608], ["Si", 0.3333, 0.5, 0.1608], ["Si", 0.5, 0.8333, 0.1608], ["Si", 0.5, 0.3333, 0.1608], ["Si", 0.6667, 0.6667, 0.1608], ["Si", 0.8333, 0.0, 0.1608], ["Si", 0.6667, 0.1667, 0.1608], ["Si", 0.8333, 0.5, 0.1608], ["Si", 0.0, 0.8333, 0.1608], ["Si", 0.0, 0.3333, 0.1608], ["C", 1.0, 0.5, 0.1741], ["C", 0.1667, 0.8333, 0.1741], ["C", 0.0, 0.0, 0.1741], ["C", 0.1667, 0.3333, 0.1741], ["C", 0.3333, 0.6667, 0.1741], ["C", 0.3333, 0.1667, 0.1741], ["C", 0.5, 0.5, 0.1741], ["C", 0.6667, 0.8333, 0.1741], ["C", 0.5, 1.0, 0.1741], ["C", 0.6667, 0.3333, 0.1741], ["C", 0.8333, 0.6667, 0.1741], ["C", 0.8333, 0.1667, 0.1741], ["Si", 1.0, 0.5, 0.2144], ["Si", 0.1667, 0.8333, 0.2144], ["Si", 0.0, 0.0, 0.2144], ["Si", 0.1667, 0.3333, 0.2144], ["Si", 0.3333, 0.6667, 0.2144], ["Si", 0.3333, 0.1667, 0.2144], ["Si", 0.5, 0.5, 0.2144], ["Si", 0.6667, 0.8333, 0.2144], ["Si", 0.5, 1.0, 0.2144], ["Si", 0.6667, 0.3333, 0.2144], ["Si", 0.8333, 0.6667, 0.2144], ["Si", 0.8333, 0.1667, 0.2144], ["C", 0.1667, 0.6667, 0.2278], ["C", 0.3333, 0.0, 0.2278], ["C", 0.1667, 0.1667, 0.2278], ["C", 0.3333, 0.5, 0.2278], ["C", 0.5, 0.8333, 0.2278], ["C", 0.5, 0.3333, 0.2278], ["C", 0.6667, 0.6667, 0.2278], ["C", 0.8333, 0.0, 0.2278], ["C", 0.6667, 0.1667, 0.2278], ["C", 0.8333, 0.5, 0.2278], ["C", 0.0, 0.8333, 0.2278], ["C", 0.0, 0.3333, 0.2278], ["H", 0.1667, 0.6667, 0.2506], ["H", 0.3333, 0.0, 0.2506], ["H", 0.1667, 0.1667, 0.2506], ["H", 0.3333, 0.5, 0.2506], ["H", 0.5, 0.8333, 0.2506], ["H", 0.5, 0.3333, 0.2506], ["H", 0.6667, 0.6667, 0.2506], ["H", 0.8333, 0.0, 0.2506], ["H", 0.6667, 0.1667, 0.2506], ["H", 0.8333, 0.5, 0.2506], ["H", 0.0, 0.8333, 0.2506], ["H", 0.0, 0.3333, 0.2506], ["O", 0.9923, 0.5257, 0.694], ["O", 0.029, 0.967, 0.7569], ["La", 0.4527, 0.0807, 0.786], ["Nb", 0.1904, 0.1819, 0.6464], ["O", 0.2947, 0.3394, 0.6669], ["Nb", 0.8756, 0.5586, 0.8387], ["O", 0.1707, 0.3595, 0.9657], ["O", 0.7845, 0.3766, 0.8548], ["O", 0.5443, 0.322, 0.7616], ["O", 0.0341, 0.3224, 0.915], ["O", 0.316, 0.5978, 0.7003], ["Nb", 0.3602, 0.2702, 0.7371], ["O", 0.1297, 0.2044, 0.8255], ["O", 0.8124, 0.1616, 0.6183], ["O", 0.3473, 0.4396, 0.8549], ["O", 0.287, 0.5109, 0.906], ["O", 0.6758, 0.8363, 0.6181], ["O", 0.3171, 0.1704, 0.6183], ["O", 0.994, 0.0008, 0.6187], ["Nb", 0.2699, 0.683, 0.8207], ["O", 0.6154, 0.7916, 0.8581], ["O", 0.2781, 0.8438, 0.7983], ["O", 0.4813, 0.8092, 0.9116], ["O", 0.1455, 0.6608, 0.9221], ["O", 0.8369, 0.1802, 0.9656], ["La", 0.4464, 0.5956, 0.6543], ["O", 0.3427, 0.6617, 0.6201], ["Nb", 0.9987, 0.9875, 0.7145], ["Nb", 0.9777, 0.6928, 0.9335], ["Nb", 0.1779, 0.6437, 0.7084], ["O", 0.853, 0.061, 0.8777], ["O", 0.3486, 0.178, 0.9676], ["O", 0.5255, 0.05, 0.6815], ["La", 0.9788, 0.9503, 0.8588], ["O", 0.0054, 0.5018, 0.9645], ["O", 0.4718, 0.2553, 0.706], ["O", 0.3185, 0.6826, 0.8582], ["Nb", 0.8238, 0.9065, 0.6477], ["Nb", 0.7996, 0.2055, 0.8721], ["O", 0.2519, 0.2209, 0.7778], ["O", 0.1565, 0.3025, 0.6187], ["O", 0.0534, 0.9239, 0.8098], ["Nb", 0.3483, 0.8409, 0.9361], ["O", 0.8407, 0.9687, 0.8184], ["La", 0.0524, 0.7698, 0.7704], ["La", 0.2195, 0.0958, 0.93], ["O", 0.2557, 0.0625, 0.6709], ["O", 0.8398, 0.688, 0.6184], ["Nb", 0.61, 0.4577, 0.9348], ["O", 0.5217, 0.0379, 0.619], ["Nb", 0.044, 0.0793, 0.7912], ["O", 0.7751, 0.579, 0.8074], ["O", 0.0536, 0.6141, 0.8216], ["O", 0.1843, 0.6657, 0.7474], ["Nb", 0.6541, 0.9323, 0.8258], ["Nb", 0.4785, 0.6713, 0.8861], ["Nb", 0.6677, 0.1189, 0.6485], ["O", 0.2447, 0.8194, 0.6896], ["Nb", 0.1703, 0.3526, 0.8787], ["O", 0.7281, 0.1871, 0.9062], ["La", 0.8039, 0.0201, 0.9335], ["O", 0.3134, 0.6594, 0.9635], ["O", 0.4235, 0.2342, 0.8227], ["O", 0.1498, 0.1738, 0.8858], ["O", 0.005, 0.8238, 0.711], ["O", 0.6706, 0.8436, 0.9645], ["O", 0.8535, 0.6793, 0.965], ["O", 0.0041, 0.0446, 0.6715], ["O", 0.9228, 0.1327, 0.7723], ["O", 0.9928, 0.5118, 0.6192], ["O", 0.8212, 0.9768, 0.7239], ["La", 0.0044, 0.682, 0.6493], ["O", 0.6615, 0.3613, 0.9641], ["O", 0.4727, 0.3137, 0.9157], ["O", 0.812, 0.5421, 0.9173], ["O", 0.6622, 0.0546, 0.7918], ["O", 0.0161, 0.3475, 0.8604], ["O", 0.1754, 0.1714, 0.7195], ["O", 0.4743, 0.9716, 0.9643], ["O", 0.5837, 0.6081, 0.9054], ["O", 0.7313, 0.9981, 0.6658], ["O", 0.7597, 0.748, 0.6689], ["O", 0.1676, 0.8333, 0.9633], ["O", 0.6661, 0.6916, 0.7603], ["Nb", 0.6629, 0.5306, 0.7728], ["Nb", 0.3609, 0.0324, 0.6976], ["O", 0.3325, 0.0354, 0.7392], ["O", 0.5445, 0.8971, 0.7465], ["O", 0.4182, 0.4587, 0.7345], ["O", 0.6381, 0.0721, 0.8478], ["Nb", 0.733, 0.0467, 0.7515], ["La", 0.4214, 0.6523, 0.7598], ["La", 0.7389, 0.3823, 0.7099], ["O", 0.7358, 0.3011, 0.6618], ["O", 0.4784, 0.4927, 0.7951], ["O", 0.504, 0.4999, 0.6185], ["O", 0.5134, 0.5052, 0.9643], ["Nb", 0.3391, 0.3409, 0.8176], ["O", 0.3217, 0.9575, 0.9132], ["O", 0.2479, 0.5279, 0.8008], ["O", 0.008, 0.0223, 0.9632], ["Nb", 0.1383, 0.4757, 0.9395], ["O", 0.9017, 0.701, 0.8623], ["O", 0.4857, 0.7825, 0.8082], ["O", 0.7328, 0.202, 0.7356], ["O", 0.1657, 0.836, 0.6185], ["O", 0.0049, 0.8502, 0.9133], ["O", 0.8206, 0.5499, 0.7504]]}, "structure_after_r2scan": {"lattice_angstrom": [[9.228, 5.328, 0.0], [-9.228, 5.328, 0.0], [0.0, 0.0, 46.976]], "sites_fractional": [["Si", 0.0011, 0.5004, 0.5851], ["Si", 0.1656, 0.8311, 0.5844], ["Si", 0.9991, 0.9993, 0.5827], ["Si", 0.1664, 0.3274, 0.5849], ["Si", 0.3315, 0.6623, 0.5858], ["Si", 0.3288, 0.162, 0.5831], ["Si", 0.501, 0.4999, 0.584], ["Si", 0.6646, 0.8331, 0.5823], ["Si", 0.4986, 0.0003, 0.5835], ["Si", 0.667, 0.3346, 0.5763], ["Si", 0.8337, 0.6756, 0.5852], ["Si", 0.8353, 0.1678, 0.5823], ["C", 0.167, 0.6651, 0.5708], ["C", 0.333, 0.9987, 0.5705], ["C", 0.1655, 0.1643, 0.5694], ["C", 0.3324, 0.4967, 0.571], ["C", 0.4974, 0.8329, 0.5709], ["C", 0.4978, 0.3307, 0.5702], ["C", 0.666, 0.6669, 0.5701], ["C", 0.8325, 0.0, 0.5695], ["C", 0.6668, 0.1668, 0.5694], ["C", 0.8335, 0.5042, 0.5714], ["C", 0.0005, 0.8338, 0.5699], ["C", 0.0019, 0.3341, 0.571], ["Si", 0.1672, 0.6661, 0.5307], ["Si", 0.3325, 0.9989, 0.5301], ["Si", 0.1661, 0.1659, 0.5297], ["Si", 0.3327, 0.4996, 0.5306], ["Si", 0.4985, 0.8325, 0.5303], ["Si", 0.4988, 0.3327, 0.5292], ["Si", 0.6667, 0.667, 0.53], ["Si", 0.8337, 0.9999, 0.5296], ["Si", 0.6664, 0.1661, 0.5289], ["Si", 0.8341, 0.5018, 0.5297], ["Si", 0.0001, 0.8335, 0.5301], ["Si", 0.0016, 0.334, 0.5304], ["C", 0.1667, 0.5, 0.5165], ["C", 0.3333, 0.8333, 0.5165], ["C", 0.1667, 1.0, 0.5165], ["C", 0.3333, 0.3333, 0.5165], ["C", 0.5, 0.6667, 0.5165], ["C", 0.5, 0.1667, 0.5165], ["C", 0.6667, 0.5, 0.5165], ["C", 0.8333, 0.8333, 0.5165], ["C", 0.6667, 1.0, 0.5165], ["C", 0.8333, 0.3333, 0.5165], ["C", 0.0, 0.6667, 0.5165], ["C", 0.0, 0.1667, 0.5165], ["Si", 0.1667, 0.5, 0.4762], ["Si", 0.3333, 0.8333, 0.4762], ["Si", 0.1667, 1.0, 0.4762], ["Si", 0.3333, 0.3333, 0.4762], ["Si", 0.5, 0.6667, 0.4762], ["Si", 0.5, 0.1667, 0.4762], ["Si", 0.6667, 0.5, 0.4762], ["Si", 0.8333, 0.8333, 0.4762], ["Si", 0.6667, 1.0, 0.4762], ["Si", 0.8333, 0.3333, 0.4762], ["Si", 0.0, 0.6667, 0.4762], ["Si", 0.0, 0.1667, 0.4762], ["C", 0.1667, 0.6667, 0.4627], ["C", 0.3333, 0.0, 0.4627], ["C", 0.1667, 0.1667, 0.4627], ["C", 0.3333, 0.5, 0.4627], ["C", 0.5, 0.8333, 0.4627], ["C", 0.5, 0.3333, 0.4627], ["C", 0.6667, 0.6667, 0.4627], ["C", 0.8333, 0.0, 0.4627], ["C", 0.6667, 0.1667, 0.4627], ["C", 0.8333, 0.5, 0.4627], ["C", 0.0, 0.8333, 0.4627], ["C", 0.0, 0.3333, 0.4627], ["Si", 0.1667, 0.6667, 0.4226], ["Si", 0.3333, 0.0, 0.4226], ["Si", 0.1667, 0.1667, 0.4226], ["Si", 0.3333, 0.5, 0.4226], ["Si", 0.5, 0.8333, 0.4226], ["Si", 0.5, 0.3333, 0.4226], ["Si", 0.6667, 0.6667, 0.4226], ["Si", 0.8333, 0.0, 0.4226], ["Si", 0.6667, 0.1667, 0.4226], ["Si", 0.8333, 0.5, 0.4226], ["Si", 0.0, 0.8333, 0.4226], ["Si", 0.0, 0.3333, 0.4226], ["C", 1.0, 0.5, 0.4093], ["C", 0.1667, 0.8333, 0.4093], ["C", 0.0, 0.0, 0.4093], ["C", 0.1667, 0.3333, 0.4093], ["C", 0.3333, 0.6667, 0.4093], ["C", 0.3333, 0.1667, 0.4093], ["C", 0.5, 0.5, 0.4093], ["C", 0.6667, 0.8333, 0.4093], ["C", 0.5, 1.0, 0.4093], ["C", 0.6667, 0.3333, 0.4093], ["C", 0.8333, 0.6667, 0.4093], ["C", 0.8333, 0.1667, 0.4093], ["Si", 1.0, 0.5, 0.369], ["Si", 0.1667, 0.8333, 0.369], ["Si", 0.0, 0.0, 0.369], ["Si", 0.1667, 0.3333, 0.369], ["Si", 0.3333, 0.6667, 0.369], ["Si", 0.3333, 0.1667, 0.369], ["Si", 0.5, 0.5, 0.369], ["Si", 0.6667, 0.8333, 0.369], ["Si", 0.5, 1.0, 0.369], ["Si", 0.6667, 0.3333, 0.369], ["Si", 0.8333, 0.6667, 0.369], ["Si", 0.8333, 0.1667, 0.369], ["C", 0.1667, 0.6667, 0.3555], ["C", 0.3333, 0.0, 0.3555], ["C", 0.1667, 0.1667, 0.3555], ["C", 0.3333, 0.5, 0.3555], ["C", 0.5, 0.8333, 0.3555], ["C", 0.5, 0.3333, 0.3555], ["C", 0.6667, 0.6667, 0.3555], ["C", 0.8333, 0.0, 0.3555], ["C", 0.6667, 0.1667, 0.3555], ["C", 0.8333, 0.5, 0.3555], ["C", 0.0, 0.8333, 0.3555], ["C", 0.0, 0.3333, 0.3555], ["H", 0.1667, 0.6667, 0.3328], ["H", 0.3333, 0.0, 0.3328], ["H", 0.1667, 0.1667, 0.3328], ["H", 0.3333, 0.5, 0.3328], ["H", 0.5, 0.8333, 0.3328], ["H", 0.5, 0.3333, 0.3328], ["H", 0.6667, 0.6667, 0.3328], ["H", 0.8333, 0.0, 0.3328], ["H", 0.6667, 0.1667, 0.3328], ["H", 0.8333, 0.5, 0.3328], ["H", 0.0, 0.8333, 0.3328], ["H", 0.0, 0.3333, 0.3328], ["Si", 0.9987, 0.4988, 0.0007], ["Si", 0.1668, 0.8338, 0.9997], ["Si", 0.0011, 0.004, 0.9985], ["Si", 0.1669, 0.3343, 0.0009], ["Si", 0.3314, 0.6643, 0.9994], ["Si", 0.3358, 0.1692, 0.0016], ["Si", 0.5028, 0.4999, 0.9997], ["Si", 0.6672, 0.8334, 0.9992], ["Si", 0.4967, 0.996, 0.0001], ["Si", 0.6644, 0.3343, 0.9996], ["Si", 0.8366, 0.6691, 0.0004], ["Si", 0.8329, 0.1673, 0.9997], ["C", 0.166, 0.6667, 0.013], ["C", 0.3325, 0.9986, 0.0135], ["C", 0.1668, 0.1682, 0.0134], ["C", 0.3354, 0.5008, 0.0127], ["C", 0.4985, 0.8307, 0.0129], ["C", 0.5016, 0.3355, 0.0143], ["C", 0.6686, 0.6673, 0.0128], ["C", 0.8338, 0.0006, 0.0131], ["C", 0.6638, 0.166, 0.0122], ["C", 0.8333, 0.4999, 0.0131], ["C", 0.0022, 0.8367, 0.0126], ["C", 0.0, 0.3341, 0.0136], ["Si", 0.1666, 0.6668, 0.0534], ["Si", 0.333, 0.9992, 0.0536], ["Si", 0.166, 0.1668, 0.0535], ["Si", 0.3341, 0.5003, 0.0534], ["Si", 0.4996, 0.8326, 0.0533], ["Si", 0.5007, 0.3341, 0.0538], ["Si", 0.6671, 0.6668, 0.0532], ["Si", 0.8336, 0.9999, 0.0531], ["Si", 0.6656, 0.1662, 0.0531], ["Si", 0.8331, 0.4997, 0.0535], ["Si", 0.0005, 0.8343, 0.0532], ["Si", 0.9999, 0.3332, 0.0537], ["C", 0.1667, 0.5, 0.0669], ["C", 0.3333, 0.8333, 0.0669], ["C", 0.1667, 1.0, 0.0669], ["C", 0.3333, 0.3333, 0.0669], ["C", 0.5, 0.6667, 0.0669], ["C", 0.5, 0.1667, 0.0669], ["C", 0.6667, 0.5, 0.0669], ["C", 0.8333, 0.8333, 0.0669], ["C", 0.6667, 1.0, 0.0669], ["C", 0.8333, 0.3333, 0.0669], ["C", 0.0, 0.6667, 0.0669], ["C", 0.0, 0.1667, 0.0669], ["Si", 0.1667, 0.5, 0.1072], ["Si", 0.3333, 0.8333, 0.1072], ["Si", 0.1667, 1.0, 0.1072], ["Si", 0.3333, 0.3333, 0.1072], ["Si", 0.5, 0.6667, 0.1072], ["Si", 0.5, 0.1667, 0.1072], ["Si", 0.6667, 0.5, 0.1072], ["Si", 0.8333, 0.8333, 0.1072], ["Si", 0.6667, 1.0, 0.1072], ["Si", 0.8333, 0.3333, 0.1072], ["Si", 0.0, 0.6667, 0.1072], ["Si", 0.0, 0.1667, 0.1072], ["C", 0.1667, 0.6667, 0.1206], ["C", 0.3333, 0.0, 0.1206], ["C", 0.1667, 0.1667, 0.1206], ["C", 0.3333, 0.5, 0.1206], ["C", 0.5, 0.8333, 0.1206], ["C", 0.5, 0.3333, 0.1206], ["C", 0.6667, 0.6667, 0.1206], ["C", 0.8333, 0.0, 0.1206], ["C", 0.6667, 0.1667, 0.1206], ["C", 0.8333, 0.5, 0.1206], ["C", 0.0, 0.8333, 0.1206], ["C", 0.0, 0.3333, 0.1206], ["Si", 0.1667, 0.6667, 0.1608], ["Si", 0.3333, 0.0, 0.1608], ["Si", 0.1667, 0.1667, 0.1608], ["Si", 0.3333, 0.5, 0.1608], ["Si", 0.5, 0.8333, 0.1608], ["Si", 0.5, 0.3333, 0.1608], ["Si", 0.6667, 0.6667, 0.1608], ["Si", 0.8333, 0.0, 0.1608], ["Si", 0.6667, 0.1667, 0.1608], ["Si", 0.8333, 0.5, 0.1608], ["Si", 0.0, 0.8333, 0.1608], ["Si", 0.0, 0.3333, 0.1608], ["C", 1.0, 0.5, 0.1741], ["C", 0.1667, 0.8333, 0.1741], ["C", 0.0, 0.0, 0.1741], ["C", 0.1667, 0.3333, 0.1741], ["C", 0.3333, 0.6667, 0.1741], ["C", 0.3333, 0.1667, 0.1741], ["C", 0.5, 0.5, 0.1741], ["C", 0.6667, 0.8333, 0.1741], ["C", 0.5, 1.0, 0.1741], ["C", 0.6667, 0.3333, 0.1741], ["C", 0.8333, 0.6667, 0.1741], ["C", 0.8333, 0.1667, 0.1741], ["Si", 1.0, 0.5, 0.2144], ["Si", 0.1667, 0.8333, 0.2144], ["Si", 0.0, 0.0, 0.2144], ["Si", 0.1667, 0.3333, 0.2144], ["Si", 0.3333, 0.6667, 0.2144], ["Si", 0.3333, 0.1667, 0.2144], ["Si", 0.5, 0.5, 0.2144], ["Si", 0.6667, 0.8333, 0.2144], ["Si", 0.5, 1.0, 0.2144], ["Si", 0.6667, 0.3333, 0.2144], ["Si", 0.8333, 0.6667, 0.2144], ["Si", 0.8333, 0.1667, 0.2144], ["C", 0.1667, 0.6667, 0.2278], ["C", 0.3333, 0.0, 0.2278], ["C", 0.1667, 0.1667, 0.2278], ["C", 0.3333, 0.5, 0.2278], ["C", 0.5, 0.8333, 0.2278], ["C", 0.5, 0.3333, 0.2278], ["C", 0.6667, 0.6667, 0.2278], ["C", 0.8333, 0.0, 0.2278], ["C", 0.6667, 0.1667, 0.2278], ["C", 0.8333, 0.5, 0.2278], ["C", 0.0, 0.8333, 0.2278], ["C", 0.0, 0.3333, 0.2278], ["H", 0.1667, 0.6667, 0.2506], ["H", 0.3333, 0.0, 0.2506], ["H", 0.1667, 0.1667, 0.2506], ["H", 0.3333, 0.5, 0.2506], ["H", 0.5, 0.8333, 0.2506], ["H", 0.5, 0.3333, 0.2506], ["H", 0.6667, 0.6667, 0.2506], ["H", 0.8333, 0.0, 0.2506], ["H", 0.6667, 0.1667, 0.2506], ["H", 0.8333, 0.5, 0.2506], ["H", 0.0, 0.8333, 0.2506], ["H", 0.0, 0.3333, 0.2506], ["O", 0.9863, 0.4811, 0.6932], ["O", 0.0103, 0.8759, 0.7546], ["La", 0.4277, 0.9829, 0.7818], ["Nb", 0.1795, 0.1516, 0.6451], ["O", 0.273, 0.3008, 0.6684], ["Nb", 0.8404, 0.5039, 0.839], ["O", 0.1617, 0.3485, 0.9654], ["O", 0.7606, 0.3288, 0.8569], ["O", 0.5139, 0.2291, 0.7632], ["O", 0.0186, 0.3346, 0.9132], ["O", 0.3058, 0.5477, 0.7046], ["Nb", 0.3471, 0.1964, 0.738], ["O", 0.1028, 0.0907, 0.8259], ["O", 0.8182, 0.164, 0.6167], ["O", 0.3033, 0.3273, 0.8524], ["O", 0.2869, 0.4795, 0.9081], ["O", 0.671, 0.8358, 0.6173], ["O", 0.3172, 0.1612, 0.6178], ["O", 0.9947, 0.0042, 0.6179], ["Nb", 0.2389, 0.6168, 0.8213], ["O", 0.5846, 0.7462, 0.8582], ["O", 0.2315, 0.7677, 0.7991], ["O", 0.4686, 0.7929, 0.9124], ["O", 0.1445, 0.6524, 0.9219], ["O", 0.8362, 0.1738, 0.9656], ["La", 0.4239, 0.5601, 0.6531], ["O", 0.338, 0.6525, 0.6201], ["Nb", 0.9834, 0.922, 0.7134], ["Nb", 0.9733, 0.6753, 0.9343], ["Nb", 0.1692, 0.6026, 0.7072], ["O", 0.8297, 0.0096, 0.8796], ["O", 0.3441, 0.1738, 0.9678], ["O", 0.5331, 0.0267, 0.6806], ["La", 0.9527, 0.8995, 0.8615], ["O", 0.0028, 0.5002, 0.9647], ["O", 0.4569, 0.2117, 0.7048], ["O", 0.2895, 0.5769, 0.8586], ["Nb", 0.8122, 0.8712, 0.6466], ["Nb", 0.7851, 0.1609, 0.8718], ["O", 0.227, 0.1251, 0.7788], ["O", 0.1638, 0.2997, 0.6193], ["O", 0.9883, 0.813, 0.8083], ["Nb", 0.3433, 0.8345, 0.9379], ["O", 0.8177, 0.9061, 0.8196], ["La", 0.9958, 0.6643, 0.7726], ["La", 0.2163, 0.0826, 0.9309], ["O", 0.2529, 0.029, 0.6672], ["O", 0.8439, 0.7027, 0.6198], ["Nb", 0.6067, 0.4441, 0.9361], ["O", 0.5188, 0.0243, 0.6184], ["Nb", 0.0146, 0.9826, 0.7906], ["O", 0.7541, 0.4901, 0.8026], ["O", 0.0288, 0.5562, 0.8281], ["O", 0.1668, 0.625, 0.746], ["Nb", 0.6354, 0.8808, 0.8257], ["Nb", 0.4676, 0.6485, 0.8904], ["Nb", 0.6737, 0.102, 0.6455], ["O", 0.2472, 0.7751, 0.6854], ["Nb", 0.1655, 0.3336, 0.8774], ["O", 0.715, 0.1479, 0.9058], ["La", 0.8085, 0.0084, 0.935], ["O", 0.3115, 0.6546, 0.9639], ["O", 0.4006, 0.1202, 0.8239], ["O", 0.1169, 0.1548, 0.892], ["O", 0.989, 0.7642, 0.7023], ["O", 0.6668, 0.8352, 0.9649], ["O", 0.853, 0.6724, 0.9652], ["O", 0.995, 0.9902, 0.671], ["O", 0.904, 0.0448, 0.7708], ["O", 0.9893, 0.5034, 0.6191], ["O", 0.8004, 0.8987, 0.7225], ["La", 0.0096, 0.6715, 0.6498], ["O", 0.6587, 0.3497, 0.9648], ["O", 0.4705, 0.3023, 0.9164], ["O", 0.81, 0.5249, 0.9183], ["O", 0.6553, 0.9941, 0.7897], ["O", 0.9964, 0.2878, 0.8582], ["O", 0.1589, 0.106, 0.721], ["O", 0.4727, 0.9687, 0.9647], ["O", 0.5869, 0.6007, 0.9084], ["O", 0.7509, 0.9966, 0.664], ["O", 0.7117, 0.7143, 0.668], ["O", 0.1682, 0.8289, 0.9635], ["O", 0.6314, 0.6337, 0.7686], ["Nb", 0.6134, 0.4549, 0.7713], ["Nb", 0.3553, 0.9891, 0.6928], ["O", 0.3249, 0.9814, 0.7341], ["O", 0.5193, 0.8411, 0.7463], ["O", 0.4274, 0.3968, 0.7431], ["O", 0.6292, 0.0282, 0.846], ["Nb", 0.7192, 0.9786, 0.7498], ["La", 0.3943, 0.5946, 0.7586], ["La", 0.7231, 0.3146, 0.7083], ["O", 0.7254, 0.2804, 0.6591], ["O", 0.4503, 0.3946, 0.8], ["O", 0.509, 0.4918, 0.618], ["O", 0.5113, 0.4961, 0.9647], ["Nb", 0.3156, 0.2251, 0.8186], ["O", 0.3203, 0.9474, 0.9131], ["O", 0.2132, 0.4805, 0.7964], ["O", 0.008, 0.0139, 0.9636], ["Nb", 0.1312, 0.4657, 0.9394], ["O", 0.8424, 0.6439, 0.8605], ["O", 0.4521, 0.7386, 0.809], ["O", 0.7394, 0.1423, 0.7343], ["O", 0.1618, 0.8293, 0.6185], ["O", 0.0002, 0.83, 0.9124], ["O", 0.7655, 0.4833, 0.7458]]}, "definitions": "The barrier for holes is the channel's valence edge less the insulator's, and that for electrons is the insulator's conduction edge less the channel's. By our own rule, the glass's valence edge passes over one filled level for every 20 anions, which in oxides usually puts it 0.2 to 0.7 eV under the highest, and with nitrogen can put it further. Its conduction edge passes over up to as many empty levels that are spread over fewer than ten atoms.", "run_times": ["r²SCAN and HSE06 on the channel's crystal (8 atoms): 8 s on 16 vCPUs (Intel Xeon).", "melt, quench and vibrations of the glass with PET-MAD, 6 runs (96 atoms): 1,632 to 2,655 s each on 4 vCPUs (AMD EPYC).", "r²SCAN relaxation of the glass in the DFT code, 6 runs (96 atoms): 173 to 681 s each on 16 vCPUs (AMD EPYC, Intel Xeon).", "levels of the glass in the DFT code, once with HSE06 and twice with dielectric-dependent PBE0, 6 runs (96 atoms): 316 to 1,322 s each on 16 vCPUs (AMD EPYC, Intel Xeon).", "melt and quench of the insulator on the channel with PET-MAD, 10 runs (276 atoms): 1,242 to 2,063 s each on 16 vCPUs (AMD EPYC).", "r²SCAN relaxation of the stack in the DFT code, 10 runs (372 atoms): 257 to 844 s each on 16 vCPUs (AMD EPYC, Intel Xeon)."]}